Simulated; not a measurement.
{"formula": "Mo2CoRu", "space_group": "I4/mmm", "property": "magnetocrystalline anisotropy and orbital moments", "method": {"name": "r²SCAN with spin–orbit coupling, in the projected form, by second variation, summed by tetrahedra", "program": "dft", "known_error": "On 20 ferromagnetic metals in our tests, given their measured structures and orders, it had the measured easy direction for 16 and the anisotropy constant within a factor of two for 10, but another order can reverse its sign. r²SCAN has no unique form for spins that can tilt. On 60 random magnets with small cells, in the DFT code but with smearing, older PAW data and coarser k-meshes, the spin–orbit part in its multicollinear form, which we trust less, differed from the projected form's by a median of 21%, and had the other sign for 6. In the projected form, second variation came within 10% of self-consistent runs for 56 of the 58 of those that had both."}, "notes": ["The anisotropy is for 0 K, and includes the dipolar energy. We haven't tested the orbital moments against measurements.", "The remaining notes are on the crystal's structure and ground state.", "r²SCAN puts the magnetic metals Cr, Fe and Co too low in energy beside many of their compounds, so one that has been made can seem unstable, most of all where that element is among its competing phases.", "r²SCAN can give a metal moments that are too large, or that the real one lacks, and can choose the wrong order."], "caution": "Some of these results are doubtful; see the notes after them.", "values": {"anisotropy_constant_MJ_per_m3": 0.11, "anisotropy_energy_meV_per_magnetic_atom": 0.039, "easy_axis": "c", "direction_is_clear_of_the_k_point_error": true, "orbital_moments_μB": {"spins along c": {"Co": 0.07, "Ru": -0.008}, "spins along a": {"Co": 0.062, "Ru": 0.0}}}, "structure": {"cell": {"a": 3.819, "c": 7.549}, "sites": [["Mo", "4d", 0, 0.5, 0.25], ["Co", "2a", 0, 0, 0], ["Ru", "2b", 0, 0, 0.5]], "relaxed_in": "r²SCAN", "starting_structure": "a calculated one from the Alexandria database"}, "ground_state": {"method": "r²SCAN", "program": "dft", "energy_above_hull_meV_per_atom": 140, "magnetic_order": "antiferromagnetic", "kind_of_order_is_decided_in_this_method": false}, "notes_on_the_results": {"notes": ["In the calculated order, spins are parallel out to 3.82 Å, and opposed in all of the Co–Co pairs at 4.64 Å and in none at 5.40 Å. The real crystal's pattern can be another.", "Spin–orbit coupling is added to the collinear state by second variation. In r²SCAN the spin moments within atomic spheres are Co ±1.15 μB.", "The easy axis is c. Spins at right angles to it, along a, cost 0.0390 meV per magnetic atom more, so K = 0.114 MJ/m³, to within about 0.024 from the k-points and how they are summed.", "In meV per magnetic atom, the energy along a less that along c is made of +0.0326 from spin–orbit coupling in second variation with smearing, +0.0130 from removing the smearing and −0.0065 from the dipolar fields between the atoms (without a sample's shape). Half the change in each element's spin–orbit energy is Mo −0.0788, Co +0.1001, Ru +0.0100. That splits what two elements cause together equally between them, and would add up to the first part if second order were exact.", "Orbital moments are means over a site's atoms, projected on orthogonalised (Löwdin) atomic orbitals, in second variation, and positive where parallel to the atom's spin.", "The elements' parts nearly cancel, so second variation may be far off a self-consistent result.", "The dipolar part is summed over the spin density of the run without spin–orbit coupling. It leaves out each atom's field on itself, taking an atom to be all the points that lie nearest to it.", "In its projected form, r²SCAN sees the spin density only along the direction that is being tested, so a tilt of the spins away from that direction has no exchange field.", "The finest k-mesh has 3,456 points. The directions' energies are summed on it by tetrahedra, which have no smearing but converge more slowly with the k-mesh. The density, the spin and orbital moments and the elements' shares have a Gaussian smearing of 0.1 eV. The PAW data and the cutoff, of 561 eV, are the defaults of the DFT code.", "The remaining notes are on the crystal's structure and ground state.", "The magnetic order is undecided, since the lowest states are too close to rank with confidence."]}, "run_times": {"this_property": ["r²SCAN single point (8 atoms, 432 k-points, spin-polarised): 27 s on 4 vCPUs (Intel Xeon).", "NumPy and SciPy, dipolar sum over the spin density: 5 s on 4 vCPUs (Intel Xeon).", "r²SCAN single point with force-theorem magnetic anisotropy, continued from the converged state (8 atoms, 432 k-points, 3,456-point k-mesh for the non-self-consistent bands, spin-polarised): 2.9 min on 4 vCPUs (Intel Xeon).", "Together these used 14 vCPU-minutes."]}}